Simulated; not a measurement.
{"material": "amorphous Be₀.₈Ti₀.₂O₁.₂ on monolayer MoS₂", "family": "amorphous insulators on monolayer channels", "design": {"channel": "MoS2", "host": "Be", "guest": "Ti", "share": 0.2, "nitrogen": 0}, "what": "one periodic stack of amorphous Be₀.₈Ti₀.₂O₁.₂ and monolayer MoS₂, with two interfaces", "formula": "Be56Mo12Ti14H8O88S24", "method": "A stack is periodic, with one perfect trigonal prismatic sheet of 12 formula units between the two faces of a film of the insulator. The film was melted and quenched alone by the learned potential PET-MAD, with every mass set to 25 u, and four hydrogens on each face, which extra anions balance (two H₂O in an oxide). Restraints kept it within 21 Å, the anions apart, and each hydrogen on an anion near its face. That potential, with D3's dispersion, laid the sheet on the film and set the stack's height. Then r²SCAN+rVV10 relaxed its atoms for up to about eight steps at Γ, and r²SCAN at one other k-point lined up the sheet and the film's middle by the potentials at their atoms. The insulator's edges are medians over 6 cells of the glass alone, which PET-MAD quenched and r²SCAN relaxed. They are from PBE0 with 1/ε∞ of exact exchange, in one snapshot of PET-MAD's zero-point and 300 K vibrations. The sheet is cut from the 2H crystal, as r²SCAN+rVV10 relaxes that. Its edges are the free sheet's in HSE06, each moved as spin–orbit coupling moves r²SCAN's. The code is our DFT code, but for the crystal, the spin–orbit shifts and the glass's ε∞, which are VASP's.", "check_against_measurements": {"summary": "This method failed its check, against 20 barriers for holes by photoemission on MoS₂ and WS₂ of one or more layers. A change of insulator was 1.31 eV off (root mean square), where 0.5 was allowed and predicting no change gives 1.28. The values were 1.0 eV off, and the worst, one each of TiO₂ and ZnO, 2.5 eV. Three changes of channel on silica were 0.95 eV off, against 0.57. Six conduction edges by internal photoemission were from 0.4 eV too low to 1.4 eV too high. These figures are from before hydrogen was tethered to the anions in the melt. The channel's gap, which the barrier for electrons subtracts, is unchecked, as are the density, the permittivity and the bonds.", "properties": {}}, "caveats": ["The barriers rest on the dipoles of the film's faces, which the potential and the assumed amount of hydrogen set, and the standard errors leave that out. The potential feels no long-range field, and nothing keeps a film unpolarised. So a stack's barriers are for the film's middle, between faces whose own can differ by 2 eV. An insulator that is grown on a sheet may meet it quite differently, and its screening of the sheet's gap isn't included.", "A stack has a gap if r²SCAN gives it over 0.3 eV at its one k-point. The others are averaged in, and the mean is unsound if they are the majority.", "By our own rule, a cell is partly crystallised if its cations' strongest Bragg peak is over half a perfect crystal's. Glassy ones have 0.15 to 0.4 of it, and some lie between.", "The hybrid's gaps of these glasses can miss those of real films by about 2 eV either way. Silica's is 9.9 eV against a measured 8.9 (Afanas'ev and Stesmans, 2000).", "The quick quench leaves defects in some films, such as molecules of water, or silicon with under four anions."], "this_stack": {"electron_barrier_ev": 1.846, "hole_barrier_ev": 2.192, "r2scan_gap_at_one_k_point_ev": 2.102}, "mean_of_all_stacks": {"electron_barrier_ev": 1.985, "hole_barrier_ev": 2.051, "percent_with_a_gap": 100.0}, "partly_crystallised": false, "strongest_bragg_peak_of_the_cations": 0.15, "closest_pair_across_without_hydrogen": {"atoms": "S–Be", "angstrom": 2.83}, "hydrogens_on_no_anion": 0, "oxygens_with_two_or_more_hydrogens": 0, "quench_ps": 15.3, "structure_from_learned_potential": {"lattice_angstrom": [[11.0, 0.0, 0.0], [-5.5, 9.526, 0.0], [0.0, 0.0, 24.507]], "sites_fractional": [["Mo", 0.1573, 0.6933, 0.0613], ["S", 0.8237, 0.3611, 0.9978], ["S", 0.8228, 0.361, 0.1236], ["Mo", 0.3226, 0.0256, 0.0621], ["S", 0.9896, 0.6936, 0.9985], ["S", 0.9909, 0.6935, 0.1253], ["Mo", 0.1565, 0.1932, 0.0618], ["S", 0.8234, 0.86, 0.9985], ["S", 0.8234, 0.8624, 0.1252], ["Mo", 0.3229, 0.5262, 0.0609], ["S", 0.9902, 0.1928, 0.9979], ["S", 0.9892, 0.1935, 0.1246], ["Mo", 0.489, 0.8597, 0.0605], ["S", 0.1569, 0.5268, 0.9975], ["S", 0.1573, 0.5266, 0.1246], ["Mo", 0.4892, 0.3594, 0.0618], ["S", 0.1569, 0.0272, 0.9991], ["S", 0.1572, 0.0275, 0.1256], ["Mo", 0.656, 0.6945, 0.0621], ["S", 0.3233, 0.359, 0.9981], ["S", 0.3231, 0.3609, 0.125], ["Mo", 0.8229, 0.0272, 0.0611], ["S", 0.4903, 0.6931, 0.9976], ["S", 0.4871, 0.6931, 0.124], ["Mo", 0.6557, 0.1929, 0.0606], ["S", 0.3227, 0.8604, 0.9976], ["S", 0.3234, 0.8589, 0.1246], ["Mo", 0.8234, 0.5278, 0.0614], ["S", 0.4874, 0.1914, 0.9986], ["S", 0.4903, 0.1931, 0.1251], ["Mo", 0.9904, 0.8606, 0.0622], ["S", 0.6562, 0.5288, 0.999], ["S", 0.6564, 0.5272, 0.1253], ["Mo", 0.9904, 0.3601, 0.061], ["S", 0.6567, 0.0266, 0.9971], ["S", 0.6555, 0.0272, 0.1234], ["O", 0.133, 0.7278, 0.6417], ["O", 0.8875, 0.5781, 0.8417], ["Be", 0.7798, 0.0811, 0.626], ["O", 0.5603, 0.5902, 0.7717], ["O", 0.8565, 0.1999, 0.4346], ["Be", 0.2688, 0.3208, 0.4016], ["O", 0.058, 0.854, 0.8869], ["Be", 0.1802, 0.5236, 0.4933], ["O", 0.0193, 0.5295, 0.2608], ["O", 0.6868, 0.1576, 0.5141], ["O", 0.0708, 0.1243, 0.7092], ["O", 0.6246, 0.0119, 0.6067], ["Ti", 0.2375, 0.776, 0.5749], ["Be", 0.233, 0.2008, 0.7059], ["Be", 0.7469, 0.4125, 0.6149], ["Be", 0.5993, 0.8195, 0.4122], ["Be", 0.8655, 0.4135, 0.2531], ["O", 0.0817, 0.7462, 0.4115], ["Be", 0.514, 0.8689, 0.6315], ["O", 0.9874, 0.8533, 0.6743], ["Ti", 0.7442, 0.3855, 0.8447], ["Be", 0.283, 0.6944, 0.2908], ["O", 0.3414, 0.4908, 0.399], ["O", 0.8112, 0.9916, 0.6698], ["O", 0.3412, 0.4686, 0.8328], ["Ti", 0.7898, 0.239, 0.3699], ["Be", 0.9612, 0.7572, 0.7289], ["O", 0.8137, 0.2682, 0.8557], ["O", 0.9022, 0.0854, 0.807], ["Be", 0.2638, 0.2807, 0.5889], ["O", 0.2098, 0.7827, 0.2889], ["O", 0.638, 0.7265, 0.2321], ["Be", 0.5645, 0.3873, 0.5603], ["O", 0.168, 0.1386, 0.5525], ["Ti", 0.9118, 0.2474, 0.7957], ["Be", 0.7285, 0.7255, 0.3651], ["Be", 0.0649, 0.0777, 0.4451], ["O", 0.4248, 0.9842, 0.247], ["O", 0.4197, 0.1152, 0.5086], ["O", 0.9984, 0.8961, 0.7751], ["O", 0.2442, 0.2903, 0.3373], ["O", 0.1584, 0.5888, 0.5524], ["O", 0.6139, 0.9621, 0.4355], ["O", 0.4504, 0.5452, 0.6504], ["O", 0.8849, 0.5174, 0.4618], ["Be", 0.4605, 0.8929, 0.418], ["Be", 0.2477, 0.3741, 0.7857], ["O", 0.3323, 0.3365, 0.7445], ["O", 0.4071, 0.3516, 0.5488], ["Be", 0.7287, 0.392, 0.4545], ["Be", 0.5048, 0.9017, 0.2487], ["O", 0.6043, 0.7045, 0.4525], ["Be", 0.7019, 0.6765, 0.7315], ["O", 0.8867, 0.4689, 0.5748], ["O", 0.2841, 0.8349, 0.5037], ["Ti", 0.0158, 0.9576, 0.5408], ["O", 0.6657, 0.9773, 0.2459], ["O", 0.3208, 0.5836, 0.7385], ["O", 0.8917, 0.927, 0.5883], ["O", 0.7134, 0.7295, 0.6668], ["Be", 0.9064, 0.3357, 0.6781], ["O", 0.4352, 0.5168, 0.2906], ["O", 0.3428, 0.5609, 0.4997], ["Be", 0.3079, 0.2024, 0.3167], ["O", 0.0661, 0.4732, 0.683], ["Be", 0.0312, 0.5915, 0.4327], ["Be", 0.0556, 0.6778, 0.2825], ["Ti", 0.2353, 0.9004, 0.445], ["Be", 0.7931, 0.9657, 0.3302], ["Be", 0.9295, 0.1153, 0.7036], ["Ti", 0.8244, 0.5605, 0.5289], ["O", 0.8377, 0.2634, 0.2365], ["Ti", 0.3751, 0.5753, 0.5728], ["O", 0.1451, 0.5526, 0.4353], ["Be", 0.7404, 0.1286, 0.2756], ["Be", 0.4347, 0.6124, 0.4435], ["Be", 0.0595, 0.4786, 0.3138], ["Be", 0.0102, 0.269, 0.4555], ["O", 0.1702, 0.0251, 0.459], ["Be", 0.9729, 0.7509, 0.372], ["O", 0.8267, 0.3945, 0.7701], ["O", 0.5808, 0.2645, 0.5972], ["O", 0.2457, 0.0499, 0.7082], ["Be", 0.7192, 0.0939, 0.465], ["O", 0.3766, 0.9628, 0.4007], ["Be", 0.654, 0.6942, 0.5099], ["Be", 0.8495, 0.8184, 0.455], ["Be", 0.6461, 0.7445, 0.8075], ["O", 0.8683, 0.7848, 0.3969], ["O", 0.3662, 0.9829, 0.6091], ["Be", 0.7335, 0.8867, 0.2426], ["Be", 0.0573, 0.8091, 0.6296], ["O", 0.2192, 0.5531, 0.3269], ["O", 0.3921, 0.2821, 0.4268], ["Be", 0.4915, 0.6558, 0.2626], ["Be", 0.682, 0.856, 0.698], ["O", 0.4148, 0.7365, 0.4079], ["O", 0.1048, 0.3716, 0.7809], ["Ti", 0.5513, 0.1078, 0.5607], ["O", 0.7436, 0.4369, 0.2718], ["Be", 0.161, 0.4805, 0.7318], ["Ti", 0.9273, 0.764, 0.8351], ["O", 0.936, 0.4005, 0.3528], ["O", 0.1238, 0.2328, 0.4367], ["O", 0.3901, 0.7496, 0.5969], ["Ti", 0.6561, 0.3271, 0.725], ["O", 0.864, 0.927, 0.2799], ["Be", 0.0797, 0.6215, 0.6884], ["Ti", 0.0333, 0.3936, 0.5788], ["Be", 0.6235, 0.3047, 0.3005], ["Ti", 0.3883, 0.1151, 0.6603], ["O", 0.8732, 0.2147, 0.7216], ["Be", 0.8992, 0.561, 0.7702], ["Be", 0.4298, 0.648, 0.6914], ["O", 0.9007, 0.242, 0.6188], ["O", 0.5889, 0.3525, 0.7969], ["Be", 0.8636, 0.931, 0.7935], ["O", 0.6547, 0.4181, 0.5037], ["Be", 0.4222, 0.6039, 0.7907], ["Ti", 0.328, 0.2029, 0.4961], ["O", 0.7304, 0.8393, 0.7563], ["O", 0.5317, 0.1465, 0.7051], ["O", 0.2106, 0.3977, 0.5944], ["Be", 0.5114, 0.2849, 0.391], ["O", 0.2547, 0.0567, 0.299], ["O", 0.8255, 0.1164, 0.3291], ["O", 0.3225, 0.2565, 0.6472], ["O", 0.5264, 0.8093, 0.6858], ["O", 0.6892, 0.5213, 0.5961], ["O", 0.0418, 0.3541, 0.5095], ["O", 0.5067, 0.745, 0.8258], ["O", 0.7879, 0.7992, 0.8454], ["Be", 0.3069, 0.4547, 0.3315], ["Be", 0.7907, 0.5699, 0.307], ["O", 0.6575, 0.2993, 0.4054], ["O", 0.0392, 0.6689, 0.7402], ["Be", 0.5103, 0.4249, 0.7649], ["Be", 0.2875, 0.9467, 0.283], ["Be", 0.5302, 0.4718, 0.318], ["O", 0.5621, 0.4139, 0.701], ["O", 0.791, 0.3833, 0.6703], ["O", 0.0715, 0.8284, 0.5661], ["O", 0.4207, 0.7443, 0.2607], ["O", 0.8134, 0.7234, 0.5076], ["Be", 0.0787, 0.9859, 0.7188], ["Be", 0.4205, 0.4027, 0.6789], ["Be", 0.2685, 0.5911, 0.3926], ["O", 0.4943, 0.3119, 0.3266], ["O", 0.6509, 0.184, 0.3091], ["Be", 0.6208, 0.6179, 0.6212], ["O", 0.6347, 0.3668, 0.9044], ["O", 0.676, 0.5842, 0.336], ["O", 0.9269, 0.9748, 0.4743], ["O", 0.6802, 0.8339, 0.3575], ["O", 0.8152, 0.6423, 0.7519], ["O", 0.9421, 0.6868, 0.3145], ["Be", 0.855, 0.8709, 0.6482], ["O", 0.5718, 0.6586, 0.5637], ["H", 0.9617, 0.9898, 0.2726], ["H", 0.6835, 0.6719, 0.2296], ["H", 0.4859, 0.0838, 0.2449], ["H", 0.905, 0.2594, 0.2128], ["H", 0.5035, 0.8282, 0.8174], ["H", 0.2952, 0.4869, 0.8622], ["H", 0.5486, 0.3678, 0.8988], ["H", 0.0918, 0.9463, 0.9017]]}, "structure_after_r2scan": {"lattice_angstrom": [[11.0, 0.0, 0.0], [-5.5, 9.526, 0.0], [0.0, 0.0, 24.507]], "sites_fractional": [["Mo", 0.1449, 0.7335, 0.0625], ["S", 0.8137, 0.401, 0.9987], ["S", 0.8121, 0.4013, 0.1258], ["Mo", 0.3113, 0.0663, 0.0629], ["S", 0.9778, 0.7334, 0.9992], ["S", 0.9782, 0.7331, 0.1267], ["Mo", 0.1456, 0.2335, 0.0622], ["S", 0.8118, 0.9004, 0.9989], ["S", 0.8107, 0.9011, 0.1265], ["Mo", 0.3119, 0.5673, 0.0619], ["S", 0.9785, 0.2339, 0.9986], ["S", 0.9795, 0.2336, 0.1254], ["Mo", 0.4782, 0.901, 0.0618], ["S", 0.1449, 0.5674, 0.9984], ["S", 0.1464, 0.5675, 0.1261], ["Mo", 0.478, 0.3998, 0.0621], ["S", 0.1446, 0.066, 0.999], ["S", 0.1451, 0.0672, 0.1265], ["Mo", 0.6447, 0.7338, 0.0625], ["S", 0.3116, 0.4001, 0.9982], ["S", 0.3121, 0.4008, 0.1259], ["Mo", 0.811, 0.0674, 0.0622], ["S", 0.4789, 0.7341, 0.9982], ["S", 0.4777, 0.7342, 0.1253], ["Mo", 0.6451, 0.2342, 0.0619], ["S", 0.3107, 0.9002, 0.9985], ["S", 0.3117, 0.8996, 0.1263], ["Mo", 0.8119, 0.567, 0.0622], ["S", 0.4766, 0.2318, 0.9989], ["S", 0.4788, 0.2339, 0.1262], ["Mo", 0.9781, 0.9001, 0.0629], ["S", 0.6452, 0.5677, 0.9986], ["S", 0.6447, 0.5658, 0.1255], ["Mo", 0.9793, 0.4011, 0.0625], ["S", 0.6452, 0.0678, 0.9979], ["S", 0.644, 0.0681, 0.1254], ["O", 0.1343, 0.7176, 0.6408], ["O", 0.8986, 0.5748, 0.8411], ["Be", 0.7834, 0.0728, 0.6262], ["O", 0.5636, 0.5808, 0.7708], ["O", 0.8594, 0.1909, 0.4342], ["Be", 0.2699, 0.3105, 0.4011], ["O", 0.0704, 0.8563, 0.8848], ["Be", 0.1817, 0.5145, 0.4933], ["O", 0.0176, 0.5182, 0.26], ["O", 0.6869, 0.1422, 0.5135], ["O", 0.0742, 0.1175, 0.7087], ["O", 0.6278, 0.0043, 0.6076], ["Ti", 0.2394, 0.769, 0.5742], ["Be", 0.2367, 0.1939, 0.7052], ["Be", 0.7489, 0.4031, 0.6148], ["Be", 0.6007, 0.8099, 0.4101], ["Be", 0.8637, 0.4046, 0.2502], ["O", 0.0815, 0.7333, 0.4094], ["Be", 0.5164, 0.861, 0.6318], ["O", 0.9913, 0.8462, 0.6741], ["Ti", 0.7505, 0.3833, 0.845], ["Be", 0.2831, 0.6828, 0.2912], ["O", 0.343, 0.4806, 0.3987], ["O", 0.8148, 0.9841, 0.6702], ["O", 0.3444, 0.4565, 0.8331], ["Ti", 0.791, 0.2275, 0.3692], ["Be", 0.966, 0.7503, 0.7288], ["O", 0.8161, 0.2635, 0.8565], ["O", 0.9042, 0.0777, 0.8071], ["Be", 0.2684, 0.2739, 0.5883], ["O", 0.2074, 0.7685, 0.2901], ["O", 0.6375, 0.7161, 0.2307], ["Be", 0.5662, 0.3757, 0.5598], ["O", 0.1704, 0.1318, 0.5521], ["Ti", 0.9138, 0.2402, 0.7962], ["Be", 0.7289, 0.7137, 0.3648], ["Be", 0.0667, 0.0666, 0.4442], ["O", 0.4349, 0.9794, 0.2623], ["O", 0.4226, 0.1075, 0.5096], ["O", 0.0026, 0.8905, 0.7747], ["O", 0.2438, 0.28, 0.3368], ["O", 0.1604, 0.581, 0.5521], ["O", 0.6165, 0.9547, 0.4319], ["O", 0.4541, 0.537, 0.6501], ["O", 0.8846, 0.5063, 0.4608], ["Be", 0.4621, 0.8845, 0.4149], ["Be", 0.2489, 0.3615, 0.7864], ["O", 0.3348, 0.326, 0.7449], ["O", 0.4099, 0.3415, 0.5481], ["Be", 0.729, 0.3814, 0.4532], ["Be", 0.5055, 0.8907, 0.2518], ["O", 0.6054, 0.6958, 0.4516], ["Be", 0.7066, 0.6692, 0.7315], ["O", 0.8874, 0.4577, 0.5739], ["O", 0.2825, 0.8256, 0.5024], ["Ti", 0.0186, 0.9515, 0.5408], ["O", 0.6662, 0.9673, 0.2442], ["O", 0.3243, 0.5748, 0.7389], ["O", 0.8921, 0.9192, 0.5879], ["O", 0.7174, 0.721, 0.6665], ["Be", 0.9105, 0.3287, 0.6783], ["O", 0.4362, 0.5061, 0.2903], ["O", 0.3451, 0.5542, 0.4992], ["Be", 0.3034, 0.1876, 0.3178], ["O", 0.0708, 0.4652, 0.6831], ["Be", 0.0304, 0.5786, 0.431], ["Be", 0.0537, 0.6661, 0.2816], ["Ti", 0.2336, 0.8879, 0.4429], ["Be", 0.7938, 0.9544, 0.3272], ["Be", 0.9324, 0.1083, 0.7041], ["Ti", 0.8236, 0.5478, 0.5281], ["O", 0.8383, 0.2553, 0.2343], ["Ti", 0.3778, 0.5695, 0.5723], ["O", 0.1455, 0.5413, 0.4349], ["Be", 0.7436, 0.1204, 0.2731], ["Be", 0.4362, 0.6031, 0.4428], ["Be", 0.0579, 0.4666, 0.3126], ["Be", 0.0127, 0.259, 0.4555], ["O", 0.1714, 0.0136, 0.459], ["Be", 0.9731, 0.7407, 0.3703], ["O", 0.8329, 0.3895, 0.7705], ["O", 0.5838, 0.2555, 0.5973], ["O", 0.2501, 0.0428, 0.7082], ["Be", 0.7214, 0.0825, 0.4637], ["O", 0.3785, 0.9559, 0.3995], ["Be", 0.656, 0.6849, 0.5091], ["Be", 0.8535, 0.8093, 0.4547], ["Be", 0.6499, 0.7368, 0.8077], ["O", 0.8693, 0.7742, 0.3966], ["O", 0.3701, 0.9761, 0.6094], ["Be", 0.7359, 0.878, 0.238], ["Be", 0.0618, 0.8026, 0.6296], ["O", 0.2178, 0.5395, 0.3263], ["O", 0.3929, 0.2698, 0.4257], ["Be", 0.4934, 0.6458, 0.2625], ["Be", 0.685, 0.8486, 0.6981], ["O", 0.415, 0.7272, 0.406], ["O", 0.1076, 0.3626, 0.7813], ["Ti", 0.5538, 0.0977, 0.5608], ["O", 0.7421, 0.4286, 0.2693], ["Be", 0.1648, 0.4719, 0.7323], ["Ti", 0.934, 0.7587, 0.8349], ["O", 0.9356, 0.3911, 0.3525], ["O", 0.1259, 0.2223, 0.4366], ["O", 0.394, 0.7443, 0.5956], ["Ti", 0.661, 0.3186, 0.7257], ["O", 0.8652, 0.9183, 0.2764], ["Be", 0.084, 0.6133, 0.6883], ["Ti", 0.0364, 0.386, 0.5788], ["Be", 0.6236, 0.2967, 0.2977], ["Ti", 0.3942, 0.109, 0.6609], ["O", 0.876, 0.2078, 0.7218], ["Be", 0.9058, 0.5559, 0.7704], ["Be", 0.434, 0.6389, 0.692], ["O", 0.9046, 0.2339, 0.619], ["O", 0.5939, 0.3459, 0.7967], ["Be", 0.8677, 0.9237, 0.7935], ["O", 0.6544, 0.4054, 0.5027], ["Be", 0.4252, 0.5928, 0.7911], ["Ti", 0.3303, 0.1934, 0.4955], ["O", 0.7337, 0.8312, 0.7564], ["O", 0.5376, 0.1381, 0.7054], ["O", 0.2156, 0.3915, 0.5936], ["Be", 0.5111, 0.2702, 0.3897], ["O", 0.2442, 0.0378, 0.3051], ["O", 0.8255, 0.1058, 0.3273], ["O", 0.3252, 0.2488, 0.6467], ["O", 0.5292, 0.8, 0.6855], ["O", 0.6909, 0.5113, 0.5951], ["O", 0.0456, 0.3451, 0.5095], ["O", 0.5097, 0.7331, 0.8267], ["O", 0.7931, 0.7916, 0.8454], ["Be", 0.3065, 0.4438, 0.3304], ["Be", 0.789, 0.5592, 0.3059], ["O", 0.6574, 0.2855, 0.4048], ["O", 0.0446, 0.6627, 0.7397], ["Be", 0.5128, 0.415, 0.7643], ["Be", 0.287, 0.9337, 0.2893], ["Be", 0.5289, 0.459, 0.3182], ["O", 0.5643, 0.4018, 0.7004], ["O", 0.7958, 0.3771, 0.6704], ["O", 0.078, 0.8263, 0.5667], ["O", 0.4208, 0.7324, 0.2613], ["O", 0.8147, 0.7122, 0.507], ["Be", 0.0827, 0.9795, 0.7185], ["Be", 0.425, 0.3943, 0.6776], ["Be", 0.2686, 0.5792, 0.3919], ["O", 0.4935, 0.2984, 0.3255], ["O", 0.654, 0.1777, 0.3071], ["Be", 0.6238, 0.6101, 0.6206], ["O", 0.6459, 0.3863, 0.9034], ["O", 0.6748, 0.5697, 0.3374], ["O", 0.929, 0.9654, 0.4739], ["O", 0.6816, 0.8224, 0.3554], ["O", 0.8206, 0.6364, 0.7524], ["O", 0.9401, 0.6764, 0.3129], ["Be", 0.8581, 0.8631, 0.6479], ["O", 0.5746, 0.6508, 0.563], ["H", 0.9638, 0.98, 0.2699], ["H", 0.6814, 0.6601, 0.2262], ["H", 0.5084, 0.0662, 0.2793], ["H", 0.9103, 0.2543, 0.2121], ["H", 0.5005, 0.8141, 0.8205], ["H", 0.3, 0.4761, 0.8629], ["H", 0.5642, 0.3949, 0.8966], ["H", 0.1061, 0.9533, 0.8941]]}, "definitions": "The barrier for holes is the channel's valence edge less the insulator's, and that for electrons is the insulator's conduction edge less the channel's. By our own rule, the glass's valence edge passes over one filled level for every 20 anions, which in oxides usually puts it 0.2 to 0.7 eV under the highest, and with nitrogen can put it further. Its conduction edge passes over up to as many empty levels that are spread over fewer than ten atoms.", "run_times": ["r²SCAN and HSE06 on the channel in our DFT code, 2 runs (3 to 12 atoms): 8 to 30 s each on 16 vCPUs (AMD EPYC, Intel Xeon).", "melt, quench and vibrations of the glass with PET-MAD, 6 runs (132 atoms): 2,782 to 10,249 s each on 4 vCPUs (AMD EPYC).", "r²SCAN relaxation of the glass in our DFT code, 6 runs (132 atoms): 163 to 365 s each on 16 vCPUs (AMD EPYC, Intel Xeon).", "levels of the glass in our DFT code, once with HSE06 and twice with dielectric-dependent PBE0, 6 runs (132 atoms): 193 to 381 s each on 16 vCPUs (AMD EPYC).", "melt and quench of the film with PET-MAD, 16 runs (166 atoms): 1,348 to 3,224 s each on 4 vCPUs (AMD EPYC, Intel Xeon).", "relaxation of the sheet on the film with PET-MAD and D3, 16 runs (202 atoms): 436 to 1,002 s each on 4 vCPUs (AMD EPYC, Intel Xeon).", "r²SCAN+rVV10 relaxation of the stack in our DFT code, 16 runs (202 atoms): 57 to 118 s each on 16 vCPUs (AMD EPYC, Intel Xeon)."]}